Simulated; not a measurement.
{"formula": "Hf6C", "space_group": "P-31m", "property": "Bader charges", "method": {"name": "r²SCAN, with Bader's analysis of the density", "program": "our DFT code", "known_error": "In our tests on over 100 crystals, our DFT code's and VASP's mean charges of an element differed by 0.01 e in the median, and by about 0.3 e at most, in perchlorates, where our DFT code's match a calculation with all the electrons."}, "notes": ["A Bader charge is not an oxidation state: in a salt it's usually smaller, and in an alloy it also counts how the atoms share the space.", "Our own script averages the atoms' charges, and gives any maximum of the density on a bond between two like atoms of a non-metal or metalloid to those atoms.", "Electrons between the atoms, as in an electride, count as an atom's unless the density has a maximum there.", "The values leave out spin–orbit coupling."], "structure": {"cell": {"a": 5.597, "c": 5.202}, "sites": [["Hf", "6k", 0.3264, 0, 0.2549], ["C", "1a", 0, 0, 0]], "relaxed_in": "r²SCAN", "starting_structure": "a calculated one, made by putting other elements into a structure from the Materials Project or the Crystallography Open Database and relaxing it with the learned potential PET-OMat"}, "values": {"mean_charges_e": {"Hf": 0.39, "C": -2.35}, "mean_basin_volumes_Å3": {"Hf": 21.2, "C": 13.9}}, "ground_state": {"method": "r²SCAN", "program": "our DFT code", "energy_above_hull_meV_per_atom": 51, "magnetic_order": "none"}, "run_times": {"this_property": ["Our DFT code, r²SCAN single point with Bader charges (7 atoms, 768 k-points): 42 s on 4 vCPUs (AMD EPYC)."]}}